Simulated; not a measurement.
{"formula": "Zr5Ga2Sn2", "space_group": "Cmce", "property": "relaxed structure and formation energy", "method": {"name": "r²SCAN", "program": "dft", "known_error": "On alloys and other crystals with few anions or none in our tests, it missed measured formation enthalpies by 0.05 eV per atom and volumes by 1.5% on average. Its competing phases and elements may have used any of our builds. Put on one zero, their energies agreed within 0.13 meV per atom in nine of ten, but about one magnetic run in fifty ended in another state."}, "notes": ["A learned potential took the relaxation's first steps, and DFT finished it. No distortion of lower symmetry was looked for, except any that an order of spins or orbitals brings, so the crystal may be unstable against one.", "The values with spin–orbit coupling rest on a further run, with no atom moved. All the others leave it out.", "The hull is built from a list of measured and predicted phases of these elements, in the same method. Most of those were relaxed by a learned potential and then loosely by DFT, which in a few left the potential's cell as it was.", "In our tests the cohesive energies of 22 transition metals missed by 0.4 eV per atom on average, and a compound carries its elements' errors in proportion.", "The states at the Fermi level are averaged over about 0.1 eV.", "A label such as Zr1 counts that element's sites, in the structure's order.", "The formation energy is relative to ω-Zr (lower in r²SCAN than its usual form), α-Ga and grey Sn.", "Our list of phases has no other structure of this formula, so none was compared.", "r²SCAN puts grey tin, the reference for Sn, about 0.1 eV per atom too far below white tin, the metal (against the real difference in Mehl et al., arXiv:2010.07168). So a metal's formation energy can be about 0.1 eV too high for each Sn atom, as our fit to measured intermetallics also finds, with a wide scatter. That changes its energy above the hull only where elemental Sn is a competing phase."], "values": {"formation_energy_eV_per_atom": -0.613, "energy_above_hull_meV_per_atom": 92, "cohesive_energy_eV_per_atom": 5.13, "band_gap_eV": 0.0, "states_at_fermi_level_per_eV_per_atom": 0.69, "unenhanced_sommerfeld_coefficient_mJ_per_K2_per_mol_of_atoms": 1.63, "density_g_per_cm3": 7.07, "volume_Å3_per_atom": 21.74, "magnetic_order": "none", "formation_energy_with_spin_orbit_eV_per_atom": -0.615, "band_gap_with_spin_orbit_eV": 0.0, "states_at_fermi_level_with_spin_orbit_per_eV_per_atom": 0.7, "dimensions_of_bonding": 3, "is_polar": false, "nearest_neighbours_Å": {"Ga–Ga": 2.63, "Zr–Ga": 2.76, "Zr–Sn": 2.94}, "neighbours": {"Zr1": "4 Ga (2 at 2.92 and 2 at 2.93 Å), 2 Sn at 3.02 Å and 8 Zr (4 at 3.26 and 4 at 3.28 Å)", "Zr2": "3 Ga (1 at 2.76, 1 at 2.87 and 1 at 2.88 Å), 3 Sn (1 at 2.94, 1 at 2.99 and 1 at 3.01 Å) and 5 Zr at 3.26 to 3.71 Å", "Ga": "1 Ga at 2.63 Å and 8 Zr at 2.76 to 2.93 Å", "Sn": "7 Zr at 2.94 to 3.02 Å"}, "shortest_distances_of_other_pairs_Å": {"Sn–Sn": 3.85}, "lowest_mixture_of_other_formulas": [{"formula": "Zr5GaSn3", "space_group": "P6_3/mcm", "share_of_atoms": 0.667, "formation_energy_eV_per_atom": -0.725, "structure_is_from": "the Materials Project"}, {"formula": "Zr3Ga2", "space_group": "P4/mbm", "share_of_atoms": 0.185, "formation_energy_eV_per_atom": -0.619, "structure_is_from": "the Materials Project"}, {"formula": "ZrGa", "space_group": "I4_1/amd", "share_of_atoms": 0.148, "formation_energy_eV_per_atom": -0.724, "structure_is_from": "the Materials Project"}], "energy_above_that_mixture_meV_per_atom": 92}, "structure": {"cell": {"a": 14.257, "b": 7.433, "c": 7.384}, "sites": [["Zr", "4a", 0, 0, 0], ["Zr", "16g", 0.1259, 0.1735, 0.3253], ["Ga", "8f", 0, 0.1262, 0.625], ["Sn", "8d", 0.212, 0, 0]], "relaxed_in": "r²SCAN", "before_relaxation": {"source": "a calculated one from the Alexandria database", "space_group": "Cmce", "cell": {"a": 14.295, "b": 7.457, "c": 7.401}, "sites": [["Zr", "4a", 0, 0, 0], ["Zr", "16g", 0.1263, 0.1748, 0.324], ["Ga", "8f", 0, 0.1254, 0.6246], ["Sn", "8d", 0.2129, 0, 0]]}}, "notes_on_the_results": {"notes": ["No lower state came from starting with parallel or opposed spins. The first, coarse run had moments, which died in the relaxation."]}, "run_times": {"relaxation_and_ground_state": ["The learned potential PET-MAD, first guess at the structure, which DFT may not use (18 atoms): 14 s on 4 vCPUs (AMD EPYC).", "r²SCAN single point, 4 runs (18 atoms): from 26 s (90 k-points, light settings) to 46 s (3×3×3 k-mesh, spin-polarised) on 4 vCPUs (Intel Xeon), summing to 2.3 min.", "r²SCAN single point, 8 runs: from 15 s (18 atoms, 90 k-points, spin-polarised, light settings) to 2.2 min (36 atoms, 64 k-points, spin-polarised, light settings) on 16 vCPUs (Intel Xeon), summing to 6.5 min.", "r²SCAN relaxation, 2 runs (18 atoms, 96 k-points, spin-polarised, 5 steps): 48 to 50 s each on 16 vCPUs (Intel Xeon).", "r²SCAN single point with band energies (18 atoms, 128 k-points, bands at 127 k-points): 37 s on 16 vCPUs (Intel Xeon).", "r²SCAN single point with density of states (18 atoms, 48 k-points, 384-point k-mesh for the density of states): 21 s on 16 vCPUs (Intel Xeon).", "r²SCAN+SOC single point with density of states (18 atoms, 48 k-points, 384-point k-mesh for the density of states): 79 s on 16 vCPUs (Intel Xeon).", "Together these used 3.0 vCPU-hours."]}}